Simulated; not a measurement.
{"formula": "MgGeSb2", "space_group": "I-42d", "property": "surface energy and band edges", "of": {"face": "(1 0 1)", "terminations": ["Sb, with Mg at 0.71 Å beneath it as cut", "Mg, with Sb at 0.83 Å beneath it as cut"]}, "method": {"name": "r²SCAN+rVV10 on a slab, with HSE06 for the band edges that are marked so", "program": "dft", "known_error": "We haven't tested such a face's values against measurement."}, "notes": ["The surface stress is rough: in our test on one face of a metal, it went from 0.8 to 1.9 N/m with the mesh and the thickness.", "The cut breaks 6.8 Mg–Sb (2.81 Å) and 2.3 Ge–Sb (2.64 Å) bonds per nm², for the two new faces together.", "The slab's two sides differ, so its energy and stress are their means, and any pair of numbers is in the order of the terminations.", "The slab is bare and stoichiometric. A learned potential (PET-OMat) chose its cut and starting positions, from which r²SCAN+rVV10 relaxed it, with its middle held. A reconstruction may have been missed.", "The remaining notes are on the crystal's structure and ground state.", "Without spin–orbit coupling, a narrow gap in r²SCAN+rVV10 of a compound of Sb, Te, Hg or Tl can be too wide as well as too narrow.", "With spin–orbit coupling a gap in r²SCAN+rVV10 is usually too narrow, so it needn't be nearer the real one than the gap without."], "caution": "Some of these results are doubtful; see the notes after them.", "values": {"mean_surface_energy_J_per_m2": 0.73, "ionisation_energy_eV": null, "electron_affinity_eV": null, "mean_tensile_surface_stress_averaged_over_directions_N_per_m": 1.2, "outer_atoms_move_out_from_slab_middle_A": [{"Sb": -0.25}, {"Mg": -0.89}]}, "structure": {"cell": {"a": 6.41, "c": 12.089}, "sites": [["Mg", "4a", 0, 0, 0], ["Ge", "4b", 0, 0, 0.5], ["Sb", "8d", 0.2717, 0.25, 0.125]], "relaxed_in": "r²SCAN+rVV10", "starting_structure": "a calculated one from the Alexandria database", "slab": {"atoms": 32, "thickness_A": 22.7, "surface_cell": {"a": 6.41, "b": 7.56, "gamma": 115.1}}}, "ground_state": {"method": "r²SCAN+rVV10", "program": "dft", "energy_above_hull_meV_per_atom": 94, "magnetic_order": "none"}, "notes_on_the_results": {"notes": ["Once relaxed, the slab seems to have an electric field inside, which tilts its levels from one face to the other. So its levels are unreliable, and aren't given as values.", "Relaxing moves Sb atoms by up to 1.1 Å, so the values are of a face that has rearranged, and may no longer end as it was cut.", "The slab has no gap, because its faces have states of their own or charge passes between them. Moments or a larger reconstruction could open a gap and lower the energy.", "The values leave out spin–orbit coupling, which takes the crystal's gap from 0.75 to 0.59 eV, and can move both band edges.", "Another cut of this face gives 0.63 J/m², as the mean of its two sides.", "Another cut of this face, which the learned potential puts about as low or lower, wasn't calculated to the end or failed a check."]}, "run_times": {"this_property": ["The learned potential PET-OMat, first guess at the structure, which DFT may not use (8 atoms): 10 s on 4 vCPUs (AMD EPYC).", "The learned potential PET-OMat, screening and relaxations of candidate slabs, 4 runs (at most 128 atoms): from 61 s (1 face) to 8.1 min (13 faces) on 16 vCPUs (AMD EPYC), summing to 12 min.", "r²SCAN+rVV10 single point, 29 runs: from 9 s (24 atoms, 9 k-points, cell with vacuum) to 3.4 min (64 atoms, 40 k-points, cell with vacuum) on 16 vCPUs (AMD EPYC), summing to 28 min.", "r²SCAN+rVV10 single point, 4 runs: from 16 s (8 atoms, 128 k-points) to 33 s (16 atoms, 90 k-points) on 4 vCPUs (AMD EPYC), summing to 91 s.", "r²SCAN+rVV10 relaxation in a fixed cell, 11 runs (cell with vacuum): from 23 s (24 atoms, 9 k-points, 6 steps) to 2.6 min (24 atoms, 30 k-points, 13 steps) on 16 vCPUs (AMD EPYC), summing to 16 min.", "r²SCAN+rVV10 single point with band energies, 4 runs (cell with vacuum): from 66 s (40 atoms, 16 k-points, bands at 20 k-points) to 3.0 min (64 atoms, 12 k-points, bands at 17 k-points) on 16 vCPUs (AMD EPYC), summing to 8.6 min.", "r²SCAN+rVV10 single point with band energies (8 atoms, 75 k-points, bands at 1 k-point): 7 s on 4 vCPUs (AMD EPYC).", "HSE06 single point with band energies (8 atoms, 75 k-points, bands at 3 k-points): 30 s on 16 vCPUs (AMD EPYC).", "HSE06 single point, 4 runs (cell with vacuum): from 87 s (24 atoms, 9 k-points) to 6.0 min (48 atoms, 6 k-points) on 16 vCPUs (AMD EPYC), summing to 14 min.", "Together these used 21 vCPU-hours.", "These runs were for 7 cuts of its faces together."]}}